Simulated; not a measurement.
{"formula": "HfPdGa", "space_group": "P6_3/mmc", "property": "magnetic ground state among collinear orders", "method": {"name": "r²SCAN", "program": "dft", "known_error": "On metals with no moment on V to Ni or in an f shell in our tests, it told rightly whether a magnet has a net moment or is an antiferromagnet in 4 of 7, gave moments to 7 of 18 that have no magnetic order, and made weak magnets' moments several times too large. Its competing phases and elements may have used any of our builds. Put on one zero, their energies agreed within 0.13 meV per atom in nine of ten, but about one magnetic run in fifty ended in another state."}, "notes": ["The moments are spins alone, and a site's is that within a sphere whose radius is about 0.4 of its atom's shortest bond.", "The values leave out spin–orbit coupling."], "caution": "Some of these results are doubtful; see the notes after them.", "structure": {"cell": {"a": 4.447, "c": 5.883}, "sites": [["Hf", "2a", 0, 0, 0], ["Pd", "2c", "1/3", "2/3", 0.25], ["Ga", "2d", "1/3", "2/3", 0.75]], "relaxed_in": "r²SCAN", "starting_structure": "a calculated one from the Alexandria database"}, "values": {"magnetic_order": "antiferromagnetic", "kind_of_order_is_decided_in_this_method": false, "net_moment_μB_per_formula_unit": 0.0, "site_moments_μB": {"Hf": [0.15, -0.15]}, "list_of_orders": [{"order": "the ground state's order (spins opposed in half of the Hf–Hf pairs at 2.95 Å)", "energy_meV_per_magnetic_atom": -5.2}, {"order": "parallel spins (0.1 μB on Hf)", "energy_meV_per_magnetic_atom": 0}]}, "ground_state": {"method": "r²SCAN", "program": "dft", "energy_above_hull_meV_per_atom": 54}, "notes_on_the_results": {"notes": ["By their coarse meshes of k-points, the list's energies can be several meV off.", "The crystal lies 54 meV per atom above another structure of this formula, one built by analogy with a form of HfPdGe, in space group P2_1/m.", "Another structure of this formula, a measured one (COD 8102958) in space group P-62c, lies 49 meV per atom below the crystal.", "The magnetic order is undecided, since the lowest states are too close to rank with confidence. The values are for one of them. Spins are opposed in half of the Hf–Hf pairs at 2.94 Å. The spins form (101) layers 1.6 Å apart, two up and two down. Only some starts reach its moments, and DFT often gives such a metal moments that the real one lacks, so this one's may not be real.", "This is the lowest state found from seven collinear starts. The list's distances and energies, per Hf, are from rougher runs with fewer k-points, on the structure relaxed from parallel spins. With the two compared states relaxed and with the full k-points, this state lies 3.8 meV per Hf below the state without moments."]}}